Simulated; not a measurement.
{"formula": "V6AlSb", "space_group": "Pm-3", "property": "magnetic moments under pressure", "method": {"name": "r²SCAN, from cells of slightly less and more volume with the shape and atoms relaxed, at 0 K", "program": "dft", "known_error": "In our tests of r²SCAN on three strongly magnetic metals, the net moment's fall with pressure was within 12% of the measured one in two of them, but three times too small in YFe₂, and in 29 crystals whose d ln m/d ln V was 1 or more, another meta-GGA found no magnetic order in half, and typically differed by a factor of two in the rest."}, "notes": ["The values leave out spin–orbit coupling."], "caution": "The crystal's structure or ground state is in some doubt; see the notes after the results.", "structure": {"cell": {"a": 4.851}, "sites": [["V", "6f", 0.236, 0, 0.5], ["Al", "1a", 0, 0, 0], ["Sb", "1b", 0.5, 0.5, 0.5]], "relaxed_in": "r²SCAN", "starting_structure": "a calculated one from the Materials Project"}, "values": {"log_moment_slope_with_log_volume": 0.19, "hydrostatic_bulk_modulus_GPa": 175}, "ground_state": {"method": "r²SCAN", "program": "dft", "energy_above_hull_meV_per_atom": 62, "magnetic_order": "ferromagnetic"}, "notes_on_the_results": {"notes": ["With 2% less and more volume (steps of 0.02 in ln V), and the shape and atoms relaxed, in the same magnetic order, the pressure changes by +3.65 and −3.36 GPa, which is a bulk modulus of 175 GPa.", "The integral of the spin density's size, which is 0.23 μB per atom, changes by −0.33% when squeezed and by +0.43% when stretched, so d ln m/d ln V is 0.19. The net moment changes by −0.003 and +0.004 μB per formula unit.", "The remaining notes are on the crystal's structure and ground state.", "DFT often gives a metal weak moments that the real one lacks, so this one's may not be real."]}, "run_times": {"this_property": ["r²SCAN relaxation in a fixed cell, 3 runs (8 atoms, 686 k-points, spin-polarised, 3 steps): 7 to 13 s each on 16 vCPUs (AMD EPYC), summing to 31 s."]}}